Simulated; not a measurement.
{"material": "amorphous SiO₂/largely crystalline HfO₂ with an oxide layer of 50% Ca and 50% Mg", "family": "dipole layers between amorphous silica and largely crystalline hafnia", "design": {"dopant": "Mg", "codopant": "Ca", "share": 50}, "added_cations_1e14_per_cm2": {"Ca": 3.63, "Mg": 3.63}, "method": "Learned potentials made this structure. NEP89 quenched the two films, and PET-MAD relaxed them, and then, with every mass set to 25 u, melted the middle of the stack at 5000 K, held it at 3200 K for 4.5 ps, cooled it to 1400 K in 9 ps and then to 100 K, and relaxed it. r²SCAN at 500 eV (PAW, Γ point, dipole correction) then relaxed it for up to 12 steps, towards 0.12 eV/Å. Atoms tagged 0 stayed where the potentials put them, and those tagged 2 moved as one body. The undoped stacks' and crystalline oxides' values were calculated beforehand in the DFT code, with the same PAW files. A threshold shift is the vacuum step of a blank, which is the same stack with a layer of HfO₂, less this stack's.", "check_against_measurements": "This method missed its check: for six elements, differences between mean shifts were 0.32 V off, where 0.25 was allowed and predicting no change gives 0.44. That supports a large change's direction, and not its size. The other quantities are unchecked. No measured shift was compared for Ca.", "limits": "There is no silicon channel, gate metal or fixed charge, and the layer was put at the interface by hand. The potentials have no explicit long-range electrostatics. PET-MAD's energies favour large dipoles more than r²SCAN's do, so it probably exaggerates differences between layers. The slab's free faces can set its gap. The melt's height is fixed by an assumed volume for each oxide, which the added thickness mostly repeats.", "note": "This is one small glass. Its step scatters from glass to glass by 0.6 to 1.2 V, depending on the layer, so only the mean of many is a prediction. A state's shares are as the DFT code divides it among the atoms, and another division would give other shares.", "zero_of_the_shifts": "The blank only adds HfO₂ to HfO₂, which should shift nothing, yet its vacuum step lies 0.26 ± 0.05 V from that of the stack with no layer, for an unknown cause. So the zero of these shifts is unsure by about that much, and those from the blank were mostly more negative than the measured ones.", "threshold_shift_of_all_cells_V": {"mean": -0.598, "standard_error": 0.076, "cells": 128, "mean_from_the_stack_with_no_layer": -0.333}, "r2SCAN": {"vacuum_step_hafnia_less_silica_eV": -0.129, "slab_gap_eV": 3.25, "highest_filled_state_shares": {"O": 0.93, "Si": 0.01, "Hf": 0.03, "Ca": 0.02, "Mg": 0.01}, "lowest_empty_state_shares": {"O": 0.58, "Si": 0.41, "Hf": 0.0, "Ca": 0.01, "Mg": 0.0}, "threshold_shift_V": -0.605, "largest_force_left_eV_per_angstrom": 0.113, "dopants": {"Ca": {"effective_coordination_number": 5.05, "oxygen_bond_angstrom": 2.35, "share_of_its_oxygens_on_Si": 0.7, "share_of_its_oxygens_on_Hf": 0.5}, "Mg": {"effective_coordination_number": 4.31, "oxygen_bond_angstrom": 2.005, "share_of_its_oxygens_on_Si": 0.65, "share_of_its_oxygens_on_Hf": 0.65}}, "Si_O_Si_bridges": 37, "oxygens_on_one_Si": 21, "O_O_bonds": 0}, "structure_from_the_learned_potentials": {"cell_angstrom": [10.5, 10.5, 28.0], "elements": "O O Si O O O O O O O Si O O O Si Si O O Si Si O O Si Si O O Si O Si Si O Si Si Si Si Si O Si Si O Si O Si O O O O O Si O O O O O O Si O O O O O O O Si O O Si O O O O O O Hf Hf Hf O O O Hf O O O O O Hf O O O Hf Hf Hf O O O Hf O O O O O Hf O O O O O O O Hf O O O O Hf O Hf O O Hf Hf O O O Hf O O O O O Hf O Hf Hf Hf Hf O Hf O O O Hf O Hf O Ca O Ca O Mg Mg Ca O Mg Ca O Mg O O O", "tags": "1010001011010010111101101000001110001111111110101111000010000010000101112211222121112211111212222121121221212212111112122111222222211112111222211111111111111111", "positions_angstrom": [[8.672, 8.805, 9.918], [10.096, 2.97, 5.954], [5.433, 6.794, 13.306], [10.276, 7.886, 8.077], [8.275, 9.634, 7.433], [0.673, 5.413, 7.195], [7.534, 3.089, 9.841], [6.567, 9.819, 5.289], [1.11, 6.213, 9.584], [5.601, 7.775, 14.614], [7.968, 6.648, 6.303], [6.73, 5.785, 13.272], [10.433, 0.871, 7.498], [6.603, 4.826, 8.295], [8.022, 5.948, 12.299], [10.237, 1.318, 5.943], [5.756, 2.356, 14.259], [0.026, 1.753, 12.638], [9.112, 1.16, 12.046], [2.158, 5.4, 10.496], [8.426, 7.992, 5.447], [2.962, 8.54, 11.904], [7.081, 1.428, 14.406], [3.906, 7.888, 7.853], [3.504, 6.258, 10.649], [9.047, 0.356, 5.319], [1.273, 0.52, 8.329], [5.052, 3.951, 6.473], [8.095, 9.594, 5.821], [8.754, 8.41, 8.385], [5.193, 4.05, 10.478], [4.0, 7.779, 10.944], [3.948, 3.008, 10.018], [2.573, 0.771, 5.789], [4.541, 2.48, 6.924], [5.128, 10.182, 5.954], [4.192, 5.836, 13.647], [1.514, 8.505, 15.424], [9.262, 8.687, 11.446], [8.429, 7.488, 12.135], [6.662, 4.427, 9.866], [5.358, 7.584, 11.857], [1.822, 3.622, 15.057], [2.599, 3.97, 9.874], [1.471, 5.388, 11.98], [2.347, 10.496, 7.225], [7.829, 1.849, 15.782], [4.578, 6.407, 7.704], [9.147, 3.015, 9.823], [9.955, 3.88, 10.898], [7.486, 5.438, 10.837], [9.235, 1.475, 10.419], [7.896, 7.128, 7.872], [5.435, 1.147, 6.636], [3.135, 2.264, 6.128], [9.962, 4.317, 6.916], [8.896, 10.074, 12.191], [4.354, 2.448, 8.53], [2.32, 7.533, 7.614], [6.473, 6.124, 5.946], [8.878, 5.3, 6.193], [1.109, 0.936, 5.108], [4.162, 8.396, 9.408], [0.96, 6.769, 8.089], [9.624, 3.639, 8.363], [4.681, 8.892, 6.839], [5.628, 5.337, 7.096], [1.48, 0.508, 9.824], [3.78, 10.468, 5.03], [3.167, 10.47, 16.822], [2.197, 2.453, 16.096], [0.33, 8.519, 11.603], [5.717, 5.686, 20.96], [6.972, 2.184, 22.541], [0.285, 3.826, 12.699], [5.937, 2.35, 18.879], [8.44, 5.688, 21.146], [5.718, 2.185, 20.959], [5.68, 0.435, 22.916], [5.265, 5.86, 18.742], [5.678, 7.441, 22.915], [1.659, 0.153, 18.933], [10.395, 1.447, 17.11], [9.227, 5.217, 13.163], [0.425, 3.937, 22.907], [9.556, 7.436, 21.434], [4.482, 3.916, 19.355], [1.733, 7.932, 18.862], [2.178, 3.251, 13.517], [3.259, 9.439, 18.419], [7.188, 8.698, 15.718], [6.974, 9.183, 22.541], [3.753, 2.03, 11.239], [3.192, 2.187, 21.155], [5.72, 9.182, 20.958], [9.554, 3.936, 21.433], [0.426, 0.436, 22.908], [9.701, 7.3, 19.302], [8.442, 9.186, 21.147], [1.732, 3.623, 18.625], [5.583, 9.023, 17.076], [4.304, 7.439, 21.445], [0.052, 5.944, 17.266], [8.121, 7.435, 22.964], [2.866, 3.937, 22.967], [7.026, 6.952, 18.623], [5.678, 3.939, 22.916], [9.703, 4.093, 19.306], [8.119, 3.936, 22.96], [1.717, 9.185, 22.541], [0.833, 7.271, 14.554], [0.424, 7.436, 22.908], [2.947, 7.962, 15.951], [7.042, 0.713, 18.662], [8.552, 5.499, 18.388], [4.93, 2.526, 17.214], [0.629, 1.921, 18.841], [0.468, 5.68, 20.951], [8.303, 5.146, 16.441], [1.718, 5.684, 22.54], [6.973, 5.686, 22.541], [4.587, 7.755, 19.268], [4.576, 0.208, 19.322], [8.207, 9.273, 17.449], [9.555, 0.437, 21.435], [3.19, 9.189, 21.155], [2.866, 0.437, 22.97], [3.19, 5.688, 21.154], [0.465, 2.184, 20.953], [8.121, 0.435, 22.963], [4.306, 0.437, 21.446], [9.657, 0.381, 19.35], [9.776, 5.965, 15.349], [0.046, 9.101, 18.665], [6.467, 9.203, 18.808], [4.306, 3.939, 21.444], [3.095, 5.75, 18.269], [3.37, 3.808, 17.442], [5.065, 5.296, 16.823], [0.467, 9.182, 20.953], [8.438, 2.186, 21.147], [1.719, 2.186, 22.54], [2.864, 7.437, 22.968], [1.227, 5.894, 18.883], [7.938, 1.764, 13.004], [1.747, 0.009, 12.041], [8.581, 7.514, 15.101], [4.262, 9.757, 15.127], [0.267, 4.126, 14.82], [1.467, 7.347, 12.626], [3.88, 6.327, 15.58], [4.416, 3.505, 12.908], [6.972, 4.105, 18.583], [8.55, 0.822, 17.346], [6.568, 3.797, 15.989], [0.575, 9.101, 16.655], [1.43, 0.613, 16.135], [1.796, 9.837, 14.475], [6.762, 10.31, 14.603], [2.662, 4.814, 15.742]]}, "structure_after_r2SCAN": {"cell_angstrom": [10.5, 10.5, 28.0], "elements": "O O Si O O O O O O O Si O O O Si Si O O Si Si O O Si Si O O Si O Si Si O Si Si Si Si Si O Si Si O Si O Si O O O O O Si O O O O O O Si O O O O O O O Si O O Si O O O O O O Hf Hf Hf O O O Hf O O O O O Hf O O O Hf Hf Hf O O O Hf O O O O O Hf O O O O O O O Hf O O O O Hf O Hf O O Hf Hf O O O Hf O O O O O Hf O Hf Hf Hf Hf O Hf O O O Hf O Hf O Ca O Ca O Mg Mg Ca O Mg Ca O Mg O O O", "tags": "1010001011010010111101101000001110001111111110101111000010000010000101112211222121112211111212222121121221212212111112122111222222211112111222211111111111111111", "positions_angstrom": [[8.665, 8.898, 9.881], [10.096, 2.97, 5.954], [5.573, 7.017, 13.151], [10.276, 7.886, 8.077], [8.275, 9.634, 7.433], [0.673, 5.413, 7.195], [7.554, 3.088, 9.854], [6.567, 9.819, 5.289], [1.116, 6.213, 9.577], [5.752, 8.067, 14.379], [7.968, 6.648, 6.303], [6.83, 5.954, 13.21], [10.433, 0.871, 7.498], [6.603, 4.826, 8.295], [8.108, 6.026, 12.206], [10.237, 1.318, 5.943], [5.879, 2.675, 13.944], [0.161, 1.81, 12.524], [9.255, 1.203, 11.947], [2.213, 5.465, 10.479], [8.426, 7.992, 5.447], [3.133, 8.72, 11.855], [7.173, 1.73, 14.162], [3.906, 7.888, 7.853], [3.517, 6.394, 10.61], [9.047, 0.356, 5.319], [1.273, 0.52, 8.329], [5.052, 3.951, 6.473], [8.095, 9.594, 5.821], [8.754, 8.41, 8.385], [5.216, 4.066, 10.467], [4.098, 7.902, 10.875], [3.972, 3.022, 10.01], [2.573, 0.771, 5.789], [4.541, 2.48, 6.924], [5.128, 10.182, 5.954], [4.285, 6.118, 13.452], [1.631, 8.848, 15.134], [9.385, 8.777, 11.352], [8.609, 7.526, 12.01], [6.691, 4.431, 9.862], [5.529, 7.706, 11.651], [1.913, 3.846, 14.955], [2.667, 4.036, 9.873], [1.544, 5.447, 11.962], [2.347, 10.496, 7.225], [7.906, 2.215, 15.515], [4.578, 6.407, 7.704], [9.169, 3.03, 9.808], [9.962, 3.93, 10.863], [7.516, 5.478, 10.783], [9.339, 1.484, 10.317], [7.896, 7.128, 7.872], [5.435, 1.147, 6.636], [3.135, 2.264, 6.128], [9.962, 4.317, 6.916], [9.009, 10.13, 12.164], [4.354, 2.448, 8.53], [2.32, 7.533, 7.614], [6.473, 6.124, 5.946], [8.878, 5.3, 6.193], [1.109, 0.936, 5.108], [4.201, 8.488, 9.342], [0.96, 6.769, 8.089], [9.624, 3.639, 8.363], [4.681, 8.892, 6.839], [5.628, 5.337, 7.096], [1.564, 0.691, 9.796], [3.78, 10.468, 5.03], [3.344, 10.816, 16.45], [2.291, 2.786, 16.106], [0.456, 8.634, 11.355], [5.847, 6.113, 20.599], [7.101, 2.611, 22.181], [0.326, 3.884, 12.642], [6.136, 2.802, 18.547], [8.57, 6.115, 20.786], [5.847, 2.612, 20.598], [5.809, 0.862, 22.555], [5.434, 6.292, 18.401], [5.808, 7.868, 22.555], [1.78, 0.594, 18.501], [10.478, 1.856, 16.748], [9.282, 5.283, 13.076], [0.555, 4.364, 22.547], [9.686, 7.863, 21.074], [4.636, 4.335, 19.016], [1.869, 8.355, 18.534], [2.22, 3.272, 13.466], [3.398, 9.836, 18.075], [7.334, 9.032, 15.482], [7.104, 9.61, 22.181], [3.741, 2.057, 11.238], [3.322, 2.614, 20.795], [5.85, 9.608, 20.597], [9.684, 4.363, 21.073], [0.555, 0.863, 22.548], [9.825, 7.72, 18.954], [8.571, 9.612, 20.787], [1.885, 4.114, 18.407], [5.71, 9.401, 16.774], [4.434, 7.866, 21.085], [0.223, 6.332, 16.963], [8.251, 7.861, 22.604], [2.996, 4.363, 22.607], [7.164, 7.387, 18.26], [5.808, 4.366, 22.556], [9.829, 4.457, 18.953], [8.249, 4.363, 22.599], [1.846, 9.612, 22.18], [0.946, 7.593, 14.304], [0.554, 7.863, 22.548], [3.056, 8.303, 15.666], [7.172, 1.13, 18.368], [8.71, 5.924, 18.105], [5.117, 2.942, 16.893], [0.75, 2.39, 18.449], [0.598, 6.107, 20.591], [8.444, 5.504, 16.181], [1.848, 6.111, 22.179], [7.103, 6.113, 22.18], [4.718, 8.172, 18.932], [4.709, 0.599, 18.972], [8.35, 9.676, 17.159], [9.685, 0.864, 21.075], [3.319, 9.616, 20.795], [2.995, 0.864, 22.61], [3.32, 6.115, 20.793], [0.594, 2.611, 20.593], [8.251, 0.862, 22.602], [4.436, 0.864, 21.086], [9.795, 0.83, 18.992], [9.914, 6.283, 15.098], [0.174, 9.527, 18.343], [6.577, 9.64, 18.511], [4.436, 4.366, 21.084], [3.266, 6.191, 17.875], [3.548, 4.196, 17.205], [5.242, 5.671, 16.507], [0.596, 9.608, 20.593], [8.568, 2.612, 20.786], [1.848, 2.613, 22.179], [2.994, 7.863, 22.608], [1.417, 6.311, 18.563], [8.092, 1.952, 12.792], [2.065, 0.35, 11.952], [8.722, 7.839, 14.866], [4.415, 10.035, 14.798], [0.384, 4.372, 14.712], [1.603, 7.539, 12.434], [3.956, 6.654, 15.372], [4.384, 3.794, 12.826], [7.114, 4.573, 18.321], [8.672, 1.209, 17.056], [6.715, 4.216, 15.603], [0.693, 9.484, 16.335], [1.556, 0.922, 15.898], [1.933, 10.165, 14.188], [6.846, 10.624, 14.355], [2.835, 5.067, 15.43]]}, "run_times": ["melt and quench of 2 cells with the learned potential PET-MAD, 64 runs (160 atoms): 2,110 to 10,808 s each on 4 vCPUs (AMD EPYC, Intel Xeon).", "r²SCAN relaxation, 128 runs (160 atoms): 82 to 822 s each on 16 vCPUs (AMD EPYC, Intel Xeon).", "HSE06 single point, 4 runs (160 atoms): 378 to 899 s each on 16 vCPUs (AMD EPYC, Intel Xeon)."]}